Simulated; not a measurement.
{"formula": "Pt3Te4", "space_group": "R-3m", "property": "surface energy and work function", "of": {"face": "(0 0 0 1)", "terminations": ["Te, with Pt at 1.38 Å beneath it as cut", "Te, with Pt at 1.22 Å beneath it as cut"]}, "method": {"name": "r²SCAN+rVV10 on a slab", "program": "dft", "known_error": "In our r²SCAN tests, work functions were 0.2 eV too low on average and up to 0.7 (37 faces of 16 crystals), and five elements' mean surface energies within 21% of measurement; compounds' are untested."}, "notes": ["The surface stress is rough: in our test on one face of a metal, it went from 0.8 to 1.9 N/m with the mesh and the thickness.", "Layers, chains or molecules can stay where the learned potential left them, with forces under the limit, so the outer atoms' moves are unsure.", "The cut breaks no bond between nearest neighbours.", "The slab's two sides differ, so its energy and stress are their means, and any pair of numbers is in the order of the terminations.", "The slab is bare and stoichiometric. A learned potential (PET-OMat) chose its cut and starting positions, from which r²SCAN+rVV10 relaxed it, with its middle held. A reconstruction may have been missed, and no other thickness was tried.", "The values leave out spin–orbit coupling."], "structure": {"cell": {"a": 3.996, "c": 35.966}, "sites": [["Pt", "3a", 0, 0, 0], ["Pt", "6c", 0, 0, 0.1464], ["Te", "6c", 0, 0, 0.2949], ["Te", "6c", 0, 0, 0.4459]], "relaxed_in": "r²SCAN+rVV10", "starting_structure": "a measured one from the Crystallography Open Database", "slab": {"atoms": 7, "thickness_A": 12.0, "surface_cell": {"a": 4.0, "b": 4.0, "gamma": 120.0}}}, "values": {"mean_surface_energy_J_per_m2": 0.32, "cleavage_energy_meV_per_A2": 39.7, "work_function_eV": [4.66, 4.76], "mean_tensile_surface_stress_averaged_over_directions_N_per_m": 0.6, "outer_atoms_move_out_from_slab_middle_A": [{"Te": 0.01}, {"Te": 0.0}]}, "ground_state": {"method": "r²SCAN+rVV10", "program": "dft", "energy_above_hull_meV_per_atom": 0, "magnetic_order": "none"}, "run_times": {"this_property": ["The learned potential PET-OMat, first guess at the structure, which DFT may not use (7 atoms): 8 s on 4 vCPUs (Intel Xeon).", "The learned potential PET-OMat, screening and relaxations of candidate slabs (at most 112 atoms, 15 faces): 2.6 min on 16 vCPUs (AMD EPYC).", "r²SCAN+rVV10 relaxation in a fixed cell (7 atoms, 100 k-points, cell with vacuum, 3 steps): 29 s on 16 vCPUs (AMD EPYC).", "r²SCAN+rVV10 single point (7 atoms, 196 k-points, cell with vacuum): 12 s on 4 vCPUs (AMD EPYC).", "r²SCAN+rVV10 single point (7 atoms, 1,176 k-points): 12 s on 16 vCPUs (AMD EPYC).", "Together these used 54 vCPU-minutes."]}}